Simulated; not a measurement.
{"material": "amorphous SiO₂/largely crystalline HfO₂ with an oxide layer of 75% B and 25% Pm", "family": "dipole layers between amorphous silica and largely crystalline hafnia", "design": {"dopant": "B", "codopant": "Pm", "share": 25}, "added_cations_1e14_per_cm2": {"B": 5.44, "Pm": 1.81}, "method": "Learned potentials made this structure. NEP89 quenched the two films, and PET-MAD relaxed them, and then, with every mass set to 25 u, melted the middle of the stack at 5000 K, held it at 3200 K for 4.5 ps, cooled it to 1400 K in 9 ps and then to 100 K, and relaxed it. r²SCAN in our DFT code at 500 eV (PAW, Γ point, dipole correction) then relaxed it for up to 12 steps, towards 0.12 eV/Å. Atoms tagged 0 stayed where the potentials put them, and those tagged 2 moved as one body. The undoped stacks' and crystalline oxides' values were calculated beforehand in our DFT code, with the same PAW files. A threshold shift is the vacuum step of a blank, which is the same stack with a layer of HfO₂, less this stack's. The learned potential is poor for open 4f shells, so it melted La in place of Pm, and only the DFT relaxation tells the two apart. There Pm is trivalent, with its 4f electrons held in the core, so their levels are left out of the gap.", "check_against_measurements": "This method missed its check: for six elements, differences between mean shifts were 0.32 V off, where 0.25 was allowed and predicting no change gives 0.44. That supports a large change's direction, and not its size. The other quantities are unchecked. No measured shift was compared for B. No measured shift was compared for Pm.", "limits": "There is no silicon channel, gate metal or fixed charge, and the layer was put at the interface by hand. The potentials have no explicit long-range electrostatics. PET-MAD's energies favour large dipoles more than r²SCAN's do, so it probably exaggerates differences between layers. The slab's free faces can set its gap. The melt's height is fixed by an assumed volume for each oxide, which the added thickness mostly repeats.", "note": "This is one small glass. Its step scatters from glass to glass by 0.6 to 1.2 V, depending on the layer, so only the mean of many is a prediction. A state's shares are as our DFT code divides it among the atoms, and another division would give other shares.", "caution": "Some of these results are doubtful; see the notes after them.", "zero_of_the_shifts": "The blank only adds HfO₂ to HfO₂, which should shift nothing, yet its vacuum step lies 0.26 ± 0.05 V from that of the stack with no layer, for an unknown cause. So the zero of these shifts is unsure by about that much, and those from the blank were mostly more negative than the measured ones.", "threshold_shift_of_all_cells_V": {"mean": -0.311, "standard_error": 0.077, "cells": 128, "mean_from_the_stack_with_no_layer": -0.047}, "r2SCAN": {"vacuum_step_hafnia_less_silica_eV": -2.701, "slab_gap_eV": 3.333, "highest_filled_state_shares": {"Si": 0.03, "O": 0.94, "Hf": 0.01, "Pm": 0.02, "B": 0.0}, "lowest_empty_state_shares": {"Si": 0.0, "O": 0.39, "Hf": 0.61, "Pm": 0.0, "B": 0.0}, "threshold_shift_V": 0.922, "largest_force_left_eV_per_angstrom": 0.062, "dopants": {"B": {"effective_coordination_number": 2.98, "oxygen_bond_angstrom": 1.37, "share_of_its_oxygens_on_Si": 0.19, "share_of_its_oxygens_on_Hf": 0.62}, "Pm": {"effective_coordination_number": 4.88, "oxygen_bond_angstrom": 2.315, "share_of_its_oxygens_on_Si": 0.33, "share_of_its_oxygens_on_Hf": 0.5}}, "Si_O_Si_bridges": 45, "oxygens_on_one_Si": 6, "O_O_bonds": 0}, "structure_from_the_learned_potentials": {"cell_angstrom": [10.5, 10.5, 29.0], "elements": "Si O O Si O O O O O O O O O O Si O O O O Si O Si O Si O O O Si O O Si O Si Si O O O O O Si O O Si Si Si Si Si O O O O O O Si Si O O O Si Si Si Si O O O O O O Si Si O O O O O Hf O O Hf Hf O O O Hf Hf O Hf O Hf O O Hf O O O O O O O O O O Hf Hf O Hf O Hf Hf Hf O O Hf O O O O O O O O Hf O O O O O O Hf O O Hf O Hf Hf O Hf O Hf Hf Hf O O O O Pm O B O B O O O O O B Pm O O B O O B B", "tags": "01100000110010110111111101010010011001101110101111100110110000110000011012222112121222122211122222122121112111112111221112112121122211112221212211111111111111111111", "positions_angstrom": [[5.218, 5.362, 8.06], [1.007, 6.195, 11.882], [7.816, 3.849, 9.353], [4.324, 3.213, 6.171], [1.137, 1.319, 5.987], [6.629, 0.207, 6.19], [0.399, 10.289, 8.141], [4.559, 6.758, 7.501], [1.966, 3.806, 12.512], [2.022, 1.088, 12.852], [2.836, 3.386, 5.529], [2.194, 7.564, 6.717], [0.723, 8.031, 10.014], [7.838, 1.337, 8.307], [1.312, 3.246, 9.362], [9.494, 5.896, 10.129], [4.456, 1.588, 6.3], [9.09, 9.408, 9.819], [6.684, 7.073, 11.687], [9.118, 1.516, 12.307], [5.31, 5.349, 9.658], [4.359, 9.884, 9.519], [3.792, 0.64, 10.355], [6.874, 5.885, 12.789], [0.028, 6.51, 5.569], [9.708, 10.492, 12.256], [10.154, 7.907, 7.722], [10.415, 6.95, 10.972], [5.563, 3.87, 5.295], [4.366, 4.037, 7.594], [1.379, 2.317, 12.119], [4.326, 9.26, 6.349], [7.028, 4.199, 5.997], [9.211, 4.664, 9.102], [9.475, 7.876, 11.922], [3.38, 8.829, 8.713], [7.637, 2.713, 6.205], [5.107, 8.961, 10.663], [5.027, 1.209, 12.569], [1.472, 2.885, 6.266], [1.92, 4.646, 9.944], [7.379, 9.573, 11.79], [6.125, 8.574, 11.854], [0.607, 7.782, 6.399], [2.117, 5.078, 11.517], [0.201, 0.11, 6.52], [8.934, 9.333, 11.446], [5.955, 4.686, 12.195], [1.509, 2.122, 10.496], [8.289, 5.312, 13.188], [5.531, 8.657, 13.414], [1.792, 2.91, 7.857], [9.182, 0.542, 6.208], [4.799, 4.733, 11.074], [7.591, 2.236, 9.642], [9.522, 5.233, 7.618], [6.114, 1.944, 10.162], [4.165, 3.247, 10.954], [10.381, 8.952, 8.954], [7.81, 1.194, 6.705], [5.103, 0.162, 6.741], [3.623, 8.076, 7.288], [10.227, 3.442, 9.292], [8.556, 1.774, 10.831], [5.194, 0.178, 8.349], [0.514, 9.245, 5.685], [6.644, 5.122, 7.292], [0.252, 3.848, 5.793], [9.777, 5.136, 6.031], [4.798, 1.741, 11.094], [10.331, 2.523, 12.595], [8.309, 4.967, 5.309], [6.151, 2.454, 19.201], [5.431, 8.467, 21.88], [5.433, 5.748, 21.696], [1.935, 7.002, 23.277], [1.934, 5.749, 21.696], [6.443, 0.126, 17.513], [9.076, 0.426, 19.551], [5.429, 1.747, 23.269], [7.235, 10.165, 20.064], [3.68, 0.454, 23.634], [7.459, 7.158, 19.073], [7.18, 9.585, 22.166], [0.182, 4.34, 22.183], [1.929, 3.222, 21.887], [5.3, 6.847, 19.671], [7.178, 2.894, 23.703], [8.928, 1.747, 23.272], [8.931, 3.225, 21.89], [7.335, 2.879, 15.449], [1.924, 5.834, 19.449], [1.898, 4.172, 17.978], [7.18, 8.149, 23.699], [1.925, 0.499, 21.682], [8.935, 5.753, 21.702], [8.928, 0.5, 21.683], [1.933, 8.469, 21.879], [3.763, 1.576, 18.948], [0.179, 2.894, 23.705], [5.43, 0.496, 21.682], [8.507, 2.386, 18.976], [3.681, 4.337, 22.176], [5.355, 0.159, 19.411], [0.174, 4.51, 20.007], [4.491, 3.557, 18.667], [3.683, 8.151, 23.698], [2.095, 0.544, 19.525], [2.059, 3.704, 15.995], [8.92, 5.905, 19.573], [9.088, 4.902, 17.881], [3.412, 4.363, 20.09], [5.432, 7.001, 23.278], [5.284, 5.367, 18.413], [3.679, 9.836, 20.131], [0.384, 1.62, 19.06], [7.178, 0.452, 23.638], [3.685, 5.706, 23.651], [5.483, 8.639, 18.686], [8.469, 7.315, 16.362], [9.0, 9.513, 18.1], [3.682, 9.585, 22.162], [4.169, 3.227, 16.674], [2.801, 1.857, 15.442], [7.182, 5.706, 23.656], [3.399, 7.062, 19.847], [8.932, 8.472, 21.888], [7.113, 0.544, 15.267], [10.395, 3.409, 18.265], [5.432, 3.221, 21.884], [0.189, 5.706, 23.659], [1.928, 1.747, 23.27], [0.229, 9.782, 20.046], [7.185, 8.563, 17.486], [1.773, 7.138, 15.587], [0.1, 7.044, 19.532], [0.183, 9.587, 22.164], [0.177, 0.452, 23.639], [8.934, 7.004, 23.284], [0.465, 8.598, 18.206], [7.181, 4.339, 22.181], [2.753, 8.46, 14.686], [3.679, 2.895, 23.699], [0.186, 8.15, 23.698], [6.3, 6.536, 14.233], [8.568, 4.777, 15.34], [4.893, 0.987, 15.957], [7.494, 1.777, 14.707], [0.12, 3.342, 16.23], [6.199, 0.597, 16.26], [0.086, 8.484, 16.192], [1.768, 7.005, 17.63], [7.452, 4.292, 20.01], [2.478, 5.345, 15.141], [6.074, 8.357, 15.77], [4.002, 2.008, 16.051], [3.58, 10.441, 13.861], [1.886, 9.895, 17.987], [3.602, 5.701, 11.623], [7.373, 3.064, 19.383], [10.337, 6.492, 15.105], [8.045, 1.754, 13.465], [9.709, 7.468, 15.842], [5.965, 7.848, 14.517]]}, "structure_after_r2SCAN": {"cell_angstrom": [10.5, 10.5, 29.0], "elements": "Si O O Si O O O O O O O O O O Si O O O O Si O Si O Si O O O Si O O Si O Si Si O O O O O Si O O Si Si Si Si Si O O O O O O Si Si O O O Si Si Si Si O O O O O O Si Si O O O O O Hf O O Hf Hf O O O Hf Hf O Hf O Hf O O Hf O O O O O O O O O O Hf Hf O Hf O Hf Hf Hf O O Hf O O O O O O O O Hf O O O O O O Hf O O Hf O Hf Hf O Hf O Hf Hf Hf O O O O Pm O B O B O O O O O B Pm O O B O O B B", "tags": "01100000110010110111111101010010011001101110101111100110110000110000011012222112121222122211122222122121112111112111221112112121122211112221212211111111111111111111", "positions_angstrom": [[5.218, 5.362, 8.06], [1.003, 6.187, 11.904], [7.825, 3.874, 9.354], [4.324, 3.213, 6.171], [1.137, 1.319, 5.987], [6.629, 0.207, 6.19], [0.399, 10.289, 8.141], [4.559, 6.758, 7.501], [1.996, 3.782, 12.545], [2.064, 1.028, 12.769], [2.836, 3.386, 5.529], [2.194, 7.564, 6.717], [0.728, 8.036, 10.019], [7.838, 1.337, 8.307], [1.32, 3.262, 9.352], [9.5, 5.918, 10.13], [4.456, 1.588, 6.3], [9.098, 9.415, 9.823], [6.695, 7.088, 11.575], [9.146, 1.56, 12.227], [5.301, 5.354, 9.659], [4.347, 9.898, 9.495], [3.814, 0.654, 10.354], [6.915, 5.911, 12.672], [0.028, 6.51, 5.569], [9.673, 10.515, 12.288], [10.154, 7.907, 7.722], [10.421, 6.959, 10.98], [5.563, 3.87, 5.295], [4.366, 4.037, 7.594], [1.431, 2.282, 12.078], [4.326, 9.26, 6.349], [7.028, 4.199, 5.997], [9.222, 4.683, 9.104], [9.498, 7.905, 11.932], [3.38, 8.829, 8.713], [7.637, 2.713, 6.205], [5.123, 8.965, 10.592], [5.105, 1.231, 12.531], [1.472, 2.885, 6.266], [1.926, 4.649, 9.968], [7.382, 9.581, 11.765], [6.133, 8.584, 11.766], [0.607, 7.782, 6.399], [2.118, 5.074, 11.537], [0.201, 0.11, 6.52], [8.94, 9.352, 11.446], [5.949, 4.71, 12.186], [1.551, 2.124, 10.462], [8.346, 5.348, 13.004], [5.494, 8.667, 13.3], [1.792, 2.91, 7.857], [9.182, 0.542, 6.208], [4.79, 4.738, 11.067], [7.615, 2.259, 9.613], [9.522, 5.233, 7.618], [6.143, 1.98, 10.148], [4.167, 3.251, 10.954], [10.381, 8.952, 8.954], [7.81, 1.194, 6.705], [5.103, 0.162, 6.741], [3.623, 8.076, 7.288], [10.239, 3.465, 9.303], [8.639, 1.76, 10.734], [5.194, 0.178, 8.349], [0.514, 9.245, 5.685], [6.644, 5.122, 7.292], [0.252, 3.848, 5.793], [9.777, 5.136, 6.031], [4.832, 1.757, 11.061], [10.393, 2.509, 12.549], [8.309, 4.967, 5.309], [6.165, 2.647, 18.883], [5.44, 8.647, 21.561], [5.442, 5.928, 21.377], [1.944, 7.182, 22.959], [1.943, 5.929, 21.377], [6.47, 0.29, 17.288], [9.095, 0.614, 19.228], [5.438, 1.927, 22.95], [7.26, 10.329, 19.762], [3.689, 0.634, 23.315], [7.467, 7.328, 18.833], [7.19, 9.765, 21.847], [0.191, 4.52, 21.865], [1.938, 3.402, 21.568], [5.29, 7.026, 19.373], [7.187, 3.074, 23.384], [8.937, 1.927, 22.953], [8.94, 3.405, 21.572], [7.465, 3.089, 15.317], [1.933, 6.001, 19.106], [1.915, 4.34, 17.618], [7.19, 8.329, 23.381], [1.934, 0.679, 21.364], [8.944, 5.933, 21.383], [8.937, 0.68, 21.364], [1.942, 8.649, 21.561], [3.776, 1.755, 18.605], [0.188, 3.074, 23.386], [5.439, 0.676, 21.363], [8.528, 2.569, 18.684], [3.69, 4.517, 21.857], [5.365, 0.334, 19.115], [0.197, 4.676, 19.684], [4.508, 3.747, 18.339], [3.692, 8.331, 23.38], [2.115, 0.728, 19.193], [2.075, 3.863, 15.59], [8.944, 6.073, 19.258], [9.097, 5.057, 17.586], [3.422, 4.526, 19.769], [5.441, 7.181, 22.96], [5.279, 5.563, 18.097], [3.676, 10.024, 19.824], [0.4, 1.788, 18.703], [7.187, 0.632, 23.32], [3.694, 5.886, 23.332], [5.487, 8.818, 18.434], [8.526, 7.47, 16.164], [9.037, 9.714, 17.788], [3.691, 9.765, 21.843], [4.203, 3.463, 16.345], [2.884, 1.999, 15.165], [7.191, 5.886, 23.337], [3.396, 7.223, 19.568], [8.941, 8.652, 21.569], [7.228, 0.75, 15.113], [10.436, 3.584, 17.913], [5.441, 3.401, 21.566], [0.198, 5.886, 23.34], [1.937, 1.927, 22.952], [0.244, 9.967, 19.733], [7.227, 8.732, 17.258], [1.802, 7.302, 15.288], [0.108, 7.222, 19.219], [0.192, 9.767, 21.845], [0.186, 0.632, 23.32], [8.943, 7.184, 22.965], [0.488, 8.78, 17.891], [7.19, 4.519, 21.862], [2.854, 8.6, 14.485], [3.688, 3.075, 23.381], [0.195, 8.33, 23.379], [6.418, 6.605, 14.136], [8.627, 4.994, 15.145], [4.986, 1.214, 15.719], [7.575, 1.998, 14.55], [0.123, 3.58, 15.881], [6.273, 0.803, 16.048], [0.116, 8.663, 15.891], [1.792, 7.174, 17.34], [7.462, 4.471, 19.703], [2.531, 5.53, 14.842], [6.091, 8.461, 15.614], [4.077, 2.224, 15.768], [3.681, 10.577, 13.798], [1.916, 10.064, 17.675], [3.601, 5.699, 11.642], [7.39, 3.247, 19.064], [10.338, 6.644, 14.839], [8.021, 1.969, 13.279], [9.742, 7.629, 15.582], [5.992, 7.9, 14.38]]}, "notes_on_the_results": {"known_limit": "Where our DFT code holds a lanthanide's 4f shell in the core, it uses pslibrary's PAW files with an added f projector. That projector was set by agreement with VASP, so a repeat in VASP isn't wholly independent. "}, "run_times": ["melt and quench of 2 cells with the learned potential PET-MAD, 64 runs (164 atoms): 3,337 to 7,454 s each on 4 vCPUs (AMD EPYC).", "r²SCAN relaxation in our DFT code, 128 runs (164 atoms): 127 to 736 s each on 16 vCPUs (AMD EPYC, Intel Xeon).", "HSE06 single point in our DFT code, 4 runs (164 atoms): 388 to 731 s each on 16 vCPUs (AMD EPYC, Intel Xeon)."]}